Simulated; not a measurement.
{"formula": "Li4Fe2SiO7", "space_group": "P-1", "property": "magnetic ground state among collinear orders", "method": {"name": "r²SCAN+U (U = 2.5 eV on Fe)", "program": "dft", "known_error": "On oxides and halides with a U in our tests, it told rightly whether a magnet has a net moment or is an antiferromagnet in 158 of 184, missed measured ordered moments by 0.3 μB on average, and gave an order to 10 of 11 that really have none. Its competing phases and elements may have used any of our builds. Put on one zero, their energies agreed within 0.13 meV per atom in nine of ten, but about one magnetic run in fifty ended in another state."}, "notes": ["The moments are spins alone, and a site's is that within a sphere whose radius is about 0.4 of its atom's shortest bond.", "A label such as O2 counts that element's sites, in the structure's order.", "In our tests on oxides, the gap in r²SCAN with a U missed measured ones by 0.5 eV on average, and was about as often too wide as too narrow."], "caution": "Some of these results are doubtful; see the notes after them.", "structure": {"cell": {"a": 4.913, "b": 4.985, "c": 5.039, "alpha": 95.19, "beta": 100.59, "gamma": 102.01}, "sites": [["Li", "2i", 0.1401, 0.2519, 0.549], ["Li", "2i", 0.4216, 0.8509, 0.7027], ["Fe", "2i", 0.3023, 0.5817, 0.1613], ["Si", "1a", 0, 0, 0], ["O", "1h", 0.5, 0.5, 0.5], ["O", "2i", 0.0616, 0.7, 0.8221], ["O", "2i", 0.1955, 0.9185, 0.308], ["O", "2i", 0.3307, 0.222, 0.9385]], "relaxed_in": "r²SCAN+U (U = 2.5 eV on Fe)", "starting_structure": "a calculated one from the Alexandria database"}, "values": {"magnetic_order": "antiferromagnetic", "kind_of_order_is_decided_in_this_method": true, "net_moment_μB_per_formula_unit": 0.0, "site_moments_μB": {"Fe": [3.89, -3.89], "O2": [0.16, -0.16], "O3": [0.12, -0.12], "O4": [0.17, -0.17]}, "list_of_orders": [{"order": "the ground state's order (spins opposed in none of the Fe–Fe pairs at 2.94 Å, none at 3.01 Å, all at 3.89 Å, all at 4.75 Å and all at 5.77 Å)", "energy_meV_per_magnetic_atom": -80}, {"order": "spins opposed in none of the Fe–Fe pairs at 2.94 Å, all at 3.01 Å, all at 3.89 Å, none at 4.75 Å and all at 5.77 Å", "energy_meV_per_magnetic_atom": -74}, {"order": "spins opposed in all of the Fe–Fe pairs at 2.94 Å, none at 3.01 Å, all at 3.89 Å, none at 4.75 Å and all at 5.77 Å", "energy_meV_per_magnetic_atom": -73}, {"order": "spins opposed in none of the Fe–Fe pairs at 2.94 Å, half at 3.01 Å, all at 3.89 Å, half at 4.75 Å and none at 5.77 Å", "energy_meV_per_magnetic_atom": -73}, {"order": "parallel spins", "energy_meV_per_magnetic_atom": 0}]}, "ground_state": {"method": "r²SCAN+U", "program": "dft", "energy_above_hull_meV_per_atom": 68}, "notes_on_the_results": {"notes": ["By their coarse meshes of k-points, the list's energies can be several meV off.", "Spins are parallel out to 3.02 Å, and opposed in all of the Fe–Fe pairs at 3.85 Å and in all at 4.78 Å. The spins form alternating (0 1 −1) layers, 3.7 Å apart. The pairs that O bridges at over 140° are Fe–O–Fe at 3.85 Å (180°), all opposed.", "This is the lowest state found from 19 collinear starts. The list's distances and energies, per Fe, are from rougher runs with fewer k-points, on the structure relaxed from parallel spins. With the two compared states relaxed and with the full k-points, this state lies 83 meV per Fe below parallel spins. The list leaves out further states, from −72 up."]}}